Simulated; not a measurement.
{"formula": "Pb2V2O5(SeO3)2", "space_group": "P-1", "property": "orbital make-up of the electronic states", "method": {"name": "r²SCAN, with Löwdin's projections of the states", "program": "our DFT code", "known_error": "In our tests on 61 crystals, our DFT code and VASP agreed within 0.05 eV on a centre and 1 point on a share nine times in ten, but another choice of orbitals often changes a share by 10 to 60% of itself, and typically moves a centre by 0.1 eV, or by 0.3 for an early metal's d and 0.7 for a metal's p."}, "notes": ["Our DFT code projects the states on free atoms' orbitals, made orthogonal by Löwdin's method, and our own script averages over energy, so counts and shares are approximate.", "A shell's centre is the mean energy of the middle 80% of its filled states, over all its element's atoms, and its marks are the means around their 10% and 90% points. Its count includes its share of the bonds, so a formally empty shell has one too.", "What a shell has below the lowest energy that is counted, as in the 2s bands of N, O and F, is left out, so its count can be short.", "Energies are from the valence-band top, and states are counted down to −12 eV, or −17 for Pb 6s. A shell may have gaps between its marks, so its centre is a mean and needn't be a level. Weight in a distant band can pull a mark far out, and the centre too.", "The shares of the highest filled and the lowest empty state are means over any states that are degenerate with them. Those within 0.3 eV can differ, since a flatter band nearby can outweigh that state.", "The rest of the states lies in shells that aren't named, such as most elements' outer s, or in no orbital, as between the atoms. Most metals' empty p shells aren't projected on, so their neighbours' counts and shares take in part of that weight.", "These states are calculated without spin–orbit coupling, which would split Pb 6p and Se 4p.", "The remaining notes are on the crystal's structure and ground state.", "In our tests on thirteen oxides of pentavalent V, the gap in r²SCAN was from 13% narrower than the measured one to 30% wider, and more often wider."], "structure": {"cell": {"a": 6.864, "b": 7.191, "c": 9.865, "alpha": 96.62, "beta": 93.55, "gamma": 95.54}, "sites": [["Pb", "2i", 0.1308, 0.4494, 0.2516], ["Pb", "2i", 0.1761, 0.1435, 0.8937], ["V", "2i", 0.333, 0.9433, 0.2474], ["V", "2i", 0.3403, 0.8387, 0.5507], ["Se", "2i", 0.3347, 0.661, 0.9525], ["Se", "2i", 0.3407, 0.4032, 0.5993], ["O", "2i", 0.119, 0.75, 0.9224], ["O", "2i", 0.1204, 0.7327, 0.532], ["O", "2i", 0.1345, 0.7827, 0.2253], ["O", "2i", 0.23, 0.3945, 0.7458], ["O", "2i", 0.2575, 0.1216, 0.1764], ["O", "2i", 0.2659, 0.471, 0.0364], ["O", "2i", 0.3328, 0.0226, 0.4328], ["O", "2i", 0.3666, 0.9745, 0.7078], ["O", "2i", 0.4472, 0.7008, 0.3709], ["O", "2i", 0.4512, 0.819, 0.0893], ["O", "2i", 0.4609, 0.6306, 0.6261]], "relaxed_in": "r²SCAN", "starting_structure": "a measured one from the Crystallography Open Database"}, "values": {"filled_shells": {"Pb 6s": {"electrons_per_atom": 1.9, "centre_eV": -5.15, "lower_mark_eV": -7.3, "upper_mark_eV": -0.6}, "Pb 6p": {"electrons_per_atom": 0.8, "centre_eV": -3.21, "lower_mark_eV": -6.0, "upper_mark_eV": -1.0}, "V 3d": {"electrons_per_atom": 2.9, "centre_eV": -3.38, "lower_mark_eV": -5.2, "upper_mark_eV": -1.7}, "Se 4p": {"electrons_per_atom": 2.1, "centre_eV": -4.82, "lower_mark_eV": -6.6, "upper_mark_eV": -1.2}, "O 2p": {"electrons_per_atom": 4.8, "centre_eV": -2.67, "lower_mark_eV": -5.8, "upper_mark_eV": -0.7}}, "shares_within_0.3_eV_of_the_valence_band_top_percent": {"O 2p": 73, "Pb 6s": 10, "Se 4p": 6, "V 3d": 2, "Pb 6p": 2, "the rest": 8}, "shares_within_0.3_eV_of_the_conduction_band_bottom_percent": {"V 3d": 72, "O 2p": 22, "Pb 6p": 2, "Se 4p": 2, "the rest": 3}, "shares_of_the_highest_filled_state_percent": {"O 2p": 73, "Pb 6s": 8, "Se 4p": 6, "V 3d": 2, "Pb 6p": 1, "the rest": 9}, "shares_of_the_lowest_empty_state_percent": {"V 3d": 73, "O 2p": 19, "Pb 6p": 4, "Se 4p": 1, "the rest": 3}}, "ground_state": {"method": "r²SCAN", "program": "our DFT code", "energy_above_hull_meV_per_atom": 0, "magnetic_order": "none"}, "run_times": {"this_property": ["Our DFT code, r²SCAN single point with density of states (34 atoms, 48 k-points, 384-point k-mesh for the density of states): 2.4 min on 16 vCPUs (AMD EPYC)."]}}